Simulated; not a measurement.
{"material": "amorphous Si₀.₈Ti₀.₂O₂ on monolayer MoTe₂", "family": "amorphous insulators on monolayer channels", "design": {"channel": "MoTe2", "host": "Si", "guest": "Ti", "share": 0.2, "nitrogen": 0}, "what": "one cell of amorphous Si₀.₈Ti₀.₂O₂", "formula": "Ti8O80Si32", "method": "Quenched from the melt with the learned potential PET-MAD, which also gave the vibrations, and relaxed with its cell in r²SCAN (our DFT code). The gap with vibrations is from one snapshot, so its difference from the gap at rest is noisy. A gap is at Γ. It passes over one filled level for every 20 anions, and up to as many empty ones that are spread over fewer than ten atoms. The optical permittivity is from r²SCAN in VASP.", "check_against_measurements": {"summary": "This method failed its check, against 20 barriers for holes by photoemission on MoS₂ and WS₂ of one or more layers. A change of insulator was 1.31 eV off (root mean square), where 0.5 was allowed and predicting no change gives 1.28. The values were 1.0 eV off, and the worst, one each of TiO₂ and ZnO, 2.5 eV. Three changes of channel on silica were 0.95 eV off, against 0.57. Six conduction edges by internal photoemission were from 0.4 eV too low to 1.4 eV too high. These figures are from before hydrogen was tethered to the anions in the melt. The channel's gap, which the barrier for electrons subtracts, is unchecked, as are the density, the permittivity and the bonds.", "properties": {}}, "caveats": ["By our own rule, a cell is partly crystallised if its cations' strongest Bragg peak is over half a perfect crystal's. Glassy ones have 0.15 to 0.4 of it, and some lie between.", "The hybrid's gaps of these glasses can miss those of real films by about 2 eV either way. Silica's is 9.9 eV against a measured 8.9 (Afanas'ev and Stesmans, 2000)."], "quench_ps": 13.8, "partly_crystallised": false, "density_g_cm3": 2.349, "optical_permittivity_zz": 2.418, "gap_ev": {"r2scan": 4.529, "hse06": 5.87, "dielectric_dependent_pbe0": 8.428, "dielectric_dependent_pbe0_with_vibrations": 7.911}, "cations": {"Si": {"anions_around": 4.0, "median_bond_angstrom": 1.619}, "Ti": {"anions_around": 4.375, "median_bond_angstrom": 1.823}}, "largest_force_left_ev_angstrom": 0.045, "structure_from_learned_potential": {"lattice_angstrom": [[12.155, 0.0, 0.0], [0.0, 12.155, 0.0], [0.0, 0.0, 12.155]], "sites_fractional": [["O", 0.015, 0.1657, 0.1156], ["Si", 0.231, 0.3261, 0.9823], ["Ti", 0.4183, 0.0684, 0.1036], ["Si", 0.44, 0.8458, 0.7043], ["O", 0.3329, 0.9642, 0.0292], ["O", 0.1128, 0.082, 0.935], ["O", 0.219, 0.6223, 0.5755], ["O", 0.7642, 0.8646, 0.6007], ["O", 0.272, 0.4449, 0.4398], ["Si", 0.0779, 0.8765, 0.2103], ["O", 0.7307, 0.4224, 0.0763], ["Si", 0.9711, 0.5011, 0.2855], ["O", 0.2275, 0.1471, 0.7647], ["O", 0.5924, 0.2889, 0.9035], ["Ti", 0.7136, 0.2978, 0.9928], ["Si", 0.7508, 0.8082, 0.4784], ["O", 0.7094, 0.965, 0.9915], ["Si", 0.1771, 0.6491, 0.228], ["O", 0.1431, 0.7614, 0.715], ["Si", 0.4021, 0.0052, 0.5183], ["O", 0.2763, 0.4487, 0.9544], ["O", 0.1073, 0.5768, 0.9392], ["O", 0.6045, 0.4962, 0.4363], ["O", 0.9702, 0.8781, 0.6588], ["O", 0.1553, 0.9213, 0.3083], ["O", 0.7805, 0.6341, 0.0506], ["Ti", 0.6819, 0.0404, 0.117], ["O", 0.4204, 0.4268, 0.1816], ["Ti", 0.4305, 0.2743, 0.1951], ["O", 0.3432, 0.0931, 0.5959], ["O", 0.4623, 0.9153, 0.5942], ["O", 0.4281, 0.6421, 0.4909], ["Si", 0.7301, 0.5075, 0.6719], ["O", 0.1012, 0.1967, 0.336], ["O", 0.7129, 0.7249, 0.8666], ["O", 0.1233, 0.8327, 0.5096], ["O", 0.1278, 0.7592, 0.1718], ["O", 0.8161, 0.9387, 0.8019], ["Si", 0.8674, 0.9615, 0.3096], ["Ti", 0.0814, 0.2648, 0.2041], ["O", 0.8562, 0.5321, 0.2247], ["O", 0.3587, 0.7421, 0.6912], ["O", 0.2219, 0.6751, 0.351], ["Si", 0.5029, 0.2003, 0.409], ["Si", 0.6107, 0.6927, 0.79], ["O", 0.9794, 0.4344, 0.8222], ["Si", 0.0347, 0.127, 0.4289], ["Si", 0.8227, 0.5163, 0.0968], ["Ti", 0.5481, 0.633, 0.4087], ["O", 0.4894, 0.2124, 0.0749], ["O", 0.8306, 0.5353, 0.5899], ["O", 0.3319, 0.2445, 0.9538], ["O", 0.4864, 0.0522, 0.9373], ["Si", 0.8512, 0.937, 0.6737], ["O", 0.0186, 0.161, 0.754], ["O", 0.5401, 0.2243, 0.2842], ["Si", 0.2439, 0.6762, 0.6939], ["Si", 0.827, 0.9392, 0.9342], ["O", 0.6563, 0.4092, 0.6246], ["O", 0.6322, 0.7541, 0.448], ["O", 0.8607, 0.0661, 0.6377], ["O", 0.7893, 0.0081, 0.2129], ["Si", 0.1208, 0.1717, 0.8375], ["Si", 0.4436, 0.6837, 0.9623], ["O", 0.4903, 0.0718, 0.4419], ["Si", 0.4165, 0.9332, 0.9295], ["Si", 0.9347, 0.1773, 0.6515], ["O", 0.448, 0.412, 0.5586], ["O", 0.3117, 0.6673, 0.9459], ["O", 0.8363, 0.708, 0.4568], ["O", 0.6541, 0.6147, 0.6915], ["O", 0.774, 0.4588, 0.7872], ["O", 0.9531, 0.8713, 0.2592], ["O", 0.998, 0.6709, 0.5853], ["O", 0.934, 0.4841, 0.0284], ["Si", 0.1774, 0.9314, 0.4383], ["Si", 0.9067, 0.6099, 0.5107], ["O", 0.8692, 0.8199, 0.9763], ["O", 0.0789, 0.9586, 0.1067], ["O", 0.5402, 0.0062, 0.1607], ["O", 0.2825, 0.5958, 0.1659], ["O", 0.3851, 0.9223, 0.8006], ["Si", 0.2352, 0.5652, 0.9063], ["O", 0.3095, 0.939, 0.4502], ["Si", 0.3209, 0.1891, 0.6827], ["Si", 0.0563, 0.7867, 0.6159], ["O", 0.1925, 0.3172, 0.1111], ["Si", 0.3399, 0.3527, 0.5071], ["O", 0.8329, 0.2887, 0.9034], ["Si", 0.0291, 0.0585, 0.0356], ["O", 0.2452, 0.5709, 0.774], ["O", 0.4311, 0.2126, 0.7547], ["O", 0.8702, 0.2891, 0.6876], ["O", 0.3415, 0.1502, 0.2023], ["Si", 0.4124, 0.5599, 0.1743], ["O", 0.713, 0.181, 0.0812], ["O", 0.2784, 0.2942, 0.6099], ["Si", 0.8676, 0.3634, 0.7987], ["O", 0.9352, 0.0603, 0.3688], ["O", 0.4711, 0.8153, 0.9658], ["O", 0.4738, 0.616, 0.2794], ["O", 0.3814, 0.2611, 0.4174], ["Ti", 0.4689, 0.2064, 0.9006], ["O", 0.7844, 0.9051, 0.395], ["O", 0.5888, 0.2696, 0.4833], ["Si", 0.5757, 0.397, 0.5226], ["O", 0.959, 0.5324, 0.415], ["O", 0.1317, 0.2904, 0.8994], ["Si", 0.9855, 0.5313, 0.9144], ["O", 0.9889, 0.2003, 0.5312], ["O", 0.4759, 0.6144, 0.0703], ["O", 0.5151, 0.6326, 0.8615], ["Ti", 0.2908, 0.5943, 0.4544], ["O", 0.5605, 0.8037, 0.7389], ["O", 0.9933, 0.3724, 0.2564], ["Si", 0.8181, 0.7023, 0.9428], ["O", 0.9125, 0.0296, 0.9798], ["O", 0.1212, 0.0426, 0.4845], ["O", 0.0762, 0.564, 0.2343], ["O", 0.911, 0.6349, 0.8755]]}, "structure_after_r2scan": {"lattice_angstrom": [[12.329, -0.378, 0.026], [-0.378, 11.996, -0.042], [0.026, -0.042, 12.256]], "sites_fractional": [["O", 0.0124, 0.1619, 0.12], ["Si", 0.2365, 0.338, 0.985], ["Ti", 0.4335, 0.0576, 0.1006], ["Si", 0.4496, 0.8423, 0.6943], ["O", 0.3481, 0.9514, 0.0209], ["O", 0.1114, 0.0797, 0.9405], ["O", 0.2064, 0.6247, 0.5736], ["O", 0.7659, 0.8606, 0.6004], ["O", 0.2641, 0.4348, 0.4611], ["Si", 0.078, 0.8766, 0.2148], ["O", 0.7366, 0.4154, 0.0802], ["Si", 0.9651, 0.5005, 0.2844], ["O", 0.2325, 0.118, 0.7709], ["O", 0.605, 0.2923, 0.9028], ["Ti", 0.7227, 0.2912, 0.995], ["Si", 0.7499, 0.8044, 0.4786], ["O", 0.7093, 0.9585, 0.99], ["Si", 0.1775, 0.6497, 0.2318], ["O", 0.1418, 0.7736, 0.7051], ["Si", 0.4049, 0.0037, 0.5191], ["O", 0.2662, 0.4665, 0.9535], ["O", 0.1061, 0.5988, 0.9439], ["O", 0.5947, 0.4983, 0.4452], ["O", 0.9685, 0.8794, 0.6634], ["O", 0.1593, 0.9309, 0.3069], ["O", 0.7767, 0.63, 0.045], ["Ti", 0.6938, 0.0307, 0.1194], ["O", 0.4048, 0.4319, 0.1676], ["Ti", 0.4154, 0.2766, 0.1632], ["O", 0.3671, 0.0915, 0.6085], ["O", 0.4717, 0.9131, 0.584], ["O", 0.4203, 0.6345, 0.4958], ["Si", 0.7289, 0.4952, 0.6719], ["O", 0.1023, 0.2129, 0.3338], ["O", 0.7118, 0.7191, 0.861], ["O", 0.1054, 0.8415, 0.5015], ["O", 0.1267, 0.7592, 0.1804], ["O", 0.8142, 0.9393, 0.8004], ["Si", 0.8739, 0.9578, 0.3113], ["Ti", 0.0722, 0.2733, 0.2026], ["O", 0.8584, 0.5416, 0.2223], ["O", 0.3535, 0.7463, 0.6835], ["O", 0.2242, 0.6708, 0.3538], ["Si", 0.4791, 0.205, 0.4005], ["Si", 0.609, 0.6827, 0.7855], ["O", 0.9857, 0.4411, 0.8287], ["Si", 0.0426, 0.1353, 0.4278], ["Si", 0.8247, 0.5194, 0.0965], ["Ti", 0.5379, 0.6303, 0.4121], ["O", 0.5077, 0.2055, 0.0739], ["O", 0.8238, 0.5279, 0.5857], ["O", 0.3522, 0.279, 0.9867], ["O", 0.4951, 0.0588, 0.9362], ["Si", 0.8528, 0.9358, 0.6742], ["O", 0.0313, 0.1582, 0.7516], ["O", 0.5019, 0.2464, 0.2781], ["Si", 0.2346, 0.6847, 0.6886], ["Si", 0.8247, 0.9383, 0.9316], ["O", 0.6518, 0.3942, 0.6243], ["O", 0.6286, 0.7521, 0.451], ["O", 0.8684, 0.0656, 0.6367], ["O", 0.803, 0.9996, 0.2106], ["Si", 0.1302, 0.161, 0.8373], ["Si", 0.4482, 0.6885, 0.9594], ["O", 0.4762, 0.0718, 0.426], ["Si", 0.4325, 0.9323, 0.9209], ["Si", 0.948, 0.1778, 0.6523], ["O", 0.4437, 0.4025, 0.5699], ["O", 0.3173, 0.6822, 0.9412], ["O", 0.8286, 0.7032, 0.457], ["O", 0.6523, 0.5976, 0.6952], ["O", 0.781, 0.45, 0.7824], ["O", 0.9568, 0.8656, 0.2688], ["O", 0.9895, 0.6725, 0.5843], ["O", 0.9353, 0.4939, 0.0301], ["Si", 0.1749, 0.9394, 0.4374], ["Si", 0.8991, 0.6082, 0.5081], ["O", 0.8661, 0.8206, 0.9723], ["O", 0.0709, 0.9543, 0.1086], ["O", 0.5521, 0.0028, 0.1636], ["O", 0.2797, 0.605, 0.1643], ["O", 0.408, 0.9227, 0.7923], ["Si", 0.2297, 0.5824, 0.9059], ["O", 0.3022, 0.9356, 0.4641], ["Si", 0.324, 0.179, 0.6946], ["Si", 0.05, 0.7923, 0.6128], ["O", 0.1824, 0.3262, 0.1074], ["Si", 0.331, 0.3428, 0.5234], ["O", 0.8394, 0.2878, 0.9048], ["Si", 0.0265, 0.0552, 0.0389], ["O", 0.2298, 0.5841, 0.7745], ["O", 0.4231, 0.2213, 0.7747], ["O", 0.8867, 0.2872, 0.6917], ["O", 0.3381, 0.1405, 0.1753], ["Si", 0.4048, 0.5663, 0.1716], ["O", 0.7242, 0.1741, 0.084], ["O", 0.2728, 0.2807, 0.6278], ["Si", 0.8758, 0.3635, 0.7999], ["O", 0.9437, 0.0605, 0.3705], ["O", 0.4917, 0.8197, 0.9556], ["O", 0.4674, 0.6131, 0.2815], ["O", 0.3608, 0.2489, 0.4341], ["Ti", 0.4765, 0.2177, 0.9121], ["O", 0.7869, 0.9025, 0.3955], ["O", 0.5736, 0.2702, 0.4717], ["Si", 0.5669, 0.3926, 0.5261], ["O", 0.9515, 0.5334, 0.4124], ["O", 0.1579, 0.2844, 0.8897], ["Si", 0.9869, 0.5431, 0.9171], ["O", 0.0005, 0.2049, 0.5327], ["O", 0.4721, 0.6263, 0.0715], ["O", 0.5119, 0.6268, 0.8614], ["Ti", 0.2822, 0.5876, 0.4593], ["O", 0.5622, 0.7885, 0.7245], ["O", 0.9741, 0.3691, 0.2532], ["Si", 0.8144, 0.6996, 0.9373], ["O", 0.9113, 0.0317, 0.9791], ["O", 0.1319, 0.0571, 0.4785], ["O", 0.0783, 0.5561, 0.2374], ["O", 0.909, 0.6372, 0.8736]]}, "run_times": ["r²SCAN and HSE06 on the channel in our DFT code, 2 runs (3 to 12 atoms): 17 to 235 s each on 16 vCPUs (AMD EPYC, Intel Xeon).", "melt, quench and vibrations of the glass with PET-MAD, 6 runs (120 atoms): 1,881 to 2,859 s each on 4 vCPUs (AMD EPYC).", "r²SCAN relaxation of the glass in our DFT code, 6 runs (120 atoms): 203 to 392 s each on 16 vCPUs (AMD EPYC).", "levels of the glass in our DFT code, once with HSE06 and twice with dielectric-dependent PBE0, 6 runs (120 atoms): 291 to 526 s each on 16 vCPUs (AMD EPYC, Intel Xeon).", "melt and quench of the film with PET-MAD, 16 runs (162 atoms): 2,437 to 8,293 s each on 4 vCPUs (AMD EPYC).", "relaxation of the sheet on the film with PET-MAD and D3, 16 runs (198 atoms): 532 to 1,060 s each on 4 vCPUs (AMD EPYC).", "r²SCAN+rVV10 relaxation of the stack in our DFT code, 16 runs (198 atoms): 106 to 205 s each on 16 vCPUs (AMD EPYC, Intel Xeon)."]}